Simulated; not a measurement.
{"formula": "Rb2KCrF6", "space_group": "Fm-3m", "property": "band gap and magnetic moments under pressure", "method": {"name": "r²SCAN+U (U = 1 eV on Cr), from cells of slightly less and more volume with the shape and atoms relaxed, at 0 K", "program": "dft", "known_error": "In our tests of r²SCAN on nine mostly stiff crystals without moments, the gap's dE/d ln V was on average 1.0 eV from the measured one and its dE/dP 7 meV per GPa, though a soft crystal's error per GPa can be many times that, and those tests say nothing of a magnet's slopes."}, "notes": ["The remaining notes are on the crystal's structure and ground state.", "In our tests on five chlorides and bromides, the gap in r²SCAN with a U was up to 1.5 eV too narrow. We have tested no fluoride, whose gap may be several eV too narrow.", "r²SCAN+U can choose the wrong magnetic order, or give one to a crystal that really has none."], "caution": "The crystal's structure or ground state is in some doubt; see the notes after the results.", "structure": {"cell": {"a": 8.814}, "sites": [["Rb", "8c", 0.25, 0.25, 0.25], ["K", "4a", 0, 0, 0], ["Cr", "4b", 0.5, 0.5, 0.5], ["F", "24e", 0.2829, 0, 0]], "relaxed_in": "r²SCAN+U (U = 1 eV on Cr)", "starting_structure": "a measured one from the Crystallography Open Database"}, "values": {"gap_slope_with_pressure_meV_per_GPa": 32.1, "gap_slope_with_log_volume_eV": -1.39, "least_direct_gap_slope_with_log_volume_eV": -1.39, "log_moment_slope_with_log_volume": 0.03, "hydrostatic_bulk_modulus_GPa": 43.1}, "ground_state": {"method": "r²SCAN+U", "program": "dft", "energy_above_hull_meV_per_atom": 0, "band_gap_eV": 4.27, "magnetic_order": "ferromagnetic", "kind_of_order_is_decided_in_this_method": false}, "notes_on_the_results": {"notes": ["With 2% less and more volume (steps of 0.02 in ln V), and the shape and atoms relaxed, in the same magnetic order, the pressure changes by +0.91 and −0.82 GPa, which is a bulk modulus of 43.1 GPa.", "The r²SCAN+U gap changes by +28 meV when squeezed and by −27 meV when stretched, so dE/d ln V is −1.39 eV and dE/dP is 32.1 meV per GPa.", "The gap stays direct, so the least direct gap has nearly the same slope.", "The integral of the spin density's size, which is 0.31 μB per atom, changes by −0.05% when squeezed and by +0.05% when stretched, so d ln m/d ln V is 0.03. The net moment doesn't change.", "The remaining notes are on the crystal's structure and ground state.", "The magnetic order is undecided, since the lowest states are too close to rank with confidence."]}, "run_times": {"this_property": ["r²SCAN+U relaxation in a fixed cell, 3 runs (10 atoms, 6×6×6 k-mesh, spin-polarised): from 7 s (1 step) to 9 s (3 steps) on 16 vCPUs (AMD EPYC), summing to 23 s.", "r²SCAN+U single point with band energies, 3 runs (10 atoms, 6×6×6 k-mesh, bands at 22 k-points, spin-polarised): 15 to 16 s each on 4 vCPUs (AMD EPYC), summing to 47 s.", "Together these used 9.3 vCPU-minutes."]}}